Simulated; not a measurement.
{"formula": "K2IrBr2Cl4", "space_group": "I4/mmm", "property": "band gap", "method": {"name": "HSE06, without phonons or spin–orbit coupling", "program": "dft", "known_error": "In our one test on a magnet of a 4d or 5d metal HSE06's gap was about 2 eV wider than the measured one, and in 44 magnetic insulators of 3d metals it missed by 0.7 eV on average."}, "notes": ["The least direct gap is taken within one spin.", "HSE06 with spin–orbit coupling isn't set up here for magnets.", "Spin–orbit coupling, which is left out, may change this gap.", "An atomic sphere holds only a third to three quarters of a 4d or 5d ion's spin.", "Coordinates of k are in the reciprocal axes of the conventional cell.", "The remaining notes are on the crystal's structure and ground state.", "Without a U, r²SCAN+rVV10 can turn an insulating oxide or halide with moments into a metal.", "r²SCAN+rVV10 can give a metal moments that are too large, or that the real one lacks, and can choose the wrong order."], "caution": "Some of these results are doubtful; see the notes after them.", "structure": {"cell": {"a": 6.923, "c": 9.828}, "sites": [["K", "4d", 0, 0.5, 0.25], ["Ir", "2a", 0, 0, 0], ["Br", "4e", 0, 0, 0.2508], ["Cl", "8h", 0.2376, 0.2376, 0]], "relaxed_in": "r²SCAN+rVV10", "starting_structure": "a calculated one from the Alexandria database"}, "values": {"band_gap_eV": 0.77, "gap_type": "indirect", "valence_top_at": "zone-boundary point k = (0, 0, 1)", "conduction_bottom_at": "Γ", "least_direct_gap_eV": 1.2, "least_direct_gap_at": "zone-boundary point k = (0, 0, 1)", "band_gap_with_spin_orbit_eV": null, "sizes_of_the_largest_moments_within_atomic_spheres_μB": {"Ir": 0.61}}, "ground_state": {"method": "r²SCAN+rVV10", "program": "dft", "energy_above_hull_meV_per_atom": 7, "band_gap_eV": 0.0, "band_gap_with_spin_orbit_eV": 0.0, "magnetic_order": "ferromagnetic"}, "notes_on_the_results": {"notes": ["Both edges belong to the minority spin.", "HSE06's state is the lower of two that were found with the d or f orbitals filled differently, by 2 meV per atom.", "The structure was relaxed as a metal's, since r²SCAN+rVV10 leaves it no gap.", "The remaining notes are on the crystal's structure and ground state.", "The Ir ions lie on a symmetry axis and, by a rough count from the net moment, may have their d level partly filled. Uniform strains that split it led to no clearly lower state, but no run started from a Jahn–Teller distortion that alternates from ion to ion. So r²SCAN+rVV10 could have missed a gap that needs such a distortion, or an order of the orbitals or charges.", "The moments vanish in a run with spin–orbit coupling, so the magnetic order that is given may exist only without it."]}, "run_times": {"this_property": ["HSE06 single point with band energies, 3 runs (9 atoms, 75 k-points, spin-polarised): from 22 s (bands at 7 k-points) to 72 s (bands at 8 k-points) on 16 vCPUs, summing to 2.5 min.", "PBEsol+U single point (9 atoms, 16 k-points, spin-polarised): 7 s on 4 vCPUs (Intel Xeon).", "PBEsol+U search for the lowest filling of the orbitals (9 atoms, 16 k-points, spin-polarised, light settings): 57 s on 4 vCPUs (Intel Xeon).", "PBEsol+U single point, 5 runs (9 atoms, 16 k-points, spin-polarised): 7 to 10 s each on 4 vCPUs (Intel Xeon), summing to 38 s.", "Together these used 47 vCPU-minutes."]}}